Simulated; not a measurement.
{"formula": "ScIrGa5", "space_group": "P4/mmm", "property": "optical response and colour of a metal", "method": {"name": "r²SCAN", "program": "dft", "known_error": "In our tests on 21 metals, its reflectance near 633 nm missed the measured one by 4 percentage points in the median, but by 19 to 28 in copper, TiN and AuAl₂, and in an earlier test by 38 in VN."}, "notes": ["The spectrum is that of independent particles, without local fields or spin–orbit coupling. The free electrons' damping isn't calculated, but taken as 0.1 eV. The transitions between bands are smeared by 0.1 eV, and their lifetimes, which would smooth peaks and dips, are left out.", "A reflectance is a flat surface's at normal incidence, and the colour is that of its mirror reflection in daylight. They and ε are means over polarisations. The film is free-standing and has that mean ε, and the sunlight is AM1.5G. The sphere is far smaller than the wavelength, and a value for a range is a mean over photon energy.", "The lowest plasmon is taken as the first energy at which ε₁ rises through zero with an ε₂ under 2, or under 5 if that zero is sharp. The strongest peak of energy loss can lie far higher. Over 8 eV ε₁ often grazes zero, so the plasmon can be many eV wide, and another zero could have counted. Its energy hasn't been tested against measurement."], "values": {"unscreened_plasma_energy_of_free_electrons_eV": 5.04, "least_unscreened_plasma_energy_over_polarisations_eV": 4.3, "polarisation_of_plasmon_and_onset": "across c", "lowest_plasmon_eV": 15.12, "interband_onset_eV": null, "reflectance_percent": {"450 nm": 51, "550 nm": 55, "633 nm": 56, "650 nm": 56}, "permittivity_at_633_nm": {"ε1": 0.63, "ε2": 21}, "interband_ε2": {"0.5 eV": 46, "0.75 eV": 38, "1 eV": 33, "1.25 eV": 25, "1.5 eV": 22, "2 eV": 20, "3 eV": 14, "5 eV": 11}, "colour_CIELAB": {"L*": 79, "a*": -2, "b*": 4, "C*": 4}, "sunlight_absorbed_by_an_opaque_piece_percent": 41, "daylight_through_a_10_nm_film_percent": 22, "width_of_hyperbolic_range_eV": 0.0, "absorption_of_a_small_sphere_in_water_um2_per_um3": {"400 to 700 nm": 15, "700 to 1350 nm": 5.4}, "mean_interband_ε2_from_800_to_2500_nm": 32}, "structure": {"cell": {"a": 4.238, "c": 6.623}, "sites": [["Sc", "1a", 0, 0, 0], ["Ir", "1b", 0, 0, 0.5], ["Ga", "1c", 0.5, 0.5, 0], ["Ga", "4i", 0, 0.5, 0.294]], "relaxed_in": "r²SCAN", "starting_structure": "a calculated one from the Open Quantum Materials Database"}, "ground_state": {"method": "r²SCAN", "program": "dft", "energy_above_hull_meV_per_atom": 0, "magnetic_order": "none"}, "notes_on_the_results": {"notes": ["The free electrons' plasma energy is 5.04 eV (5.4 across c and 4.3 along c). The plasmon is given for light polarised across c, where the crystal conducts best. That polarisation's ε₁ first rises through zero at 1.52 eV, but with an ε₂ of 24 that is too damped to count as a plasmon. The lowest zero that is sharp, or has little loss, is the plasmon at 15.12 eV.", "Up to 8 eV, the mean ε₂ of the transitions between bands has a local peak of 15 at 4.3 eV. For light polarised across c, the ε₂ of the transitions between bands is already over 1 at 0.3 eV, the lowest energy that is looked at, so no onset is given. A clear window, in which it stays under 1 just above the plasmon, is looked for only where the plasmon lies under 5 eV.", "At 633 nm, by axis, ε is −4.8 + 20i across c and 11 + 22i along c. Depending on the polarisation, it reflects 59% across c and 50% along c, a contrast of 9 points.", "The absorption of a small sphere of it in water has no strong, clear peak between 0.5 and 5 eV, but rises to 50 μm² per μm³ by 5 eV. The sphere's plasmon needs ε₁ near −3.5 and a small ε₂.", "From 1.60 eV to 2.62 eV, ε₁ is negative for one polarisation and positive for another, and that is the widest of several such stretches. But to count as hyperbolic it has to be larger in size than ε₂ in both, and no such range is 0.05 eV wide. Within that stretch it comes nearest at 1.92 eV, where ε is −5.0 + 21i across c and 11 + 20i along c."]}, "run_times": {"this_property": ["r²SCAN single point with independent-particle optics (7 atoms, 500 k-points, 46 empty bands, k·p interpolation between the k-points): 8.2 min on 4 vCPUs (AMD EPYC)."]}}